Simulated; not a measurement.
{"formula": "As2SeS2", "space_group": "P2_1/c", "property": "point defect", "of": {"defect": "Yb on As's site", "site_is_one_of": [["As", "4e", 0.053, 0.1288, 0.2785], ["As", "4e", 0.2881, 0.673, 0.9833]]}, "method": {"name": "r²SCAN+rVV10 supercell at one k-point, searched from several starting structures in PBEsol, corrected for its size, and set against HSE06's band edges", "program": "VASP 6.6.1, with our DFT code for the band edges and the permittivity, and pydefect 0.10.1 for the correction", "known_error": "Levels of a 4f shell weren't checked against measurement, but in r²SCAN Eu's lay 1.1 and 2.9 eV nearer the valence band, in two crystals, than an empirical model of spectra puts them; formation energies were 0.5 eV off for Schottky and Frenkel pairs, nearly all in halides, and a like calculation of neutral oxygen vacancies was 0.8 eV off."}, "notes": ["Charges from +3 to −1 were calculated, in a supercell of 60 atoms whose images lie 9.5 Å apart. There, at one mean-value k-point, away from Γ, VASP relaxed 16 defect structures with PBEsol, and then, with r²SCAN+rVV10, the best at each charge that the defect held. A relaxation stops, often at its first step in the second functional, once it is predicted to gain under 4 meV more in the first or 8 meV in the second, and that gain is counted. One that runs out of steps may have up to 50 meV left. The size correction (after Kumagai and Oba) uses a static permittivity of 7.8 to 15.4 by axis.", "Each charge's spin was chosen at a k-point that splits degenerate levels, and in PBEsol unless another came close there, so a higher one may be the true one. Only the nearest neighbours are listed, so longer bonds may be left out.", "The remaining notes are on the crystal's structure and ground state.", "The gap in r²SCAN+rVV10 is typically 20 to 30% too narrow, by our tests."], "caution": "Some of these results are doubtful; see the notes after them.", "structure": {"cell": {"a": 4.483, "b": 9.458, "c": 11.921, "beta": 107.48}, "sites": [["As", "4e", 0.053, 0.1288, 0.2785], ["As", "4e", 0.2881, 0.673, 0.9833], ["Se", "4e", 0.1802, 0.0825, 0.6633], ["S", "4e", 0.0602, 0.7044, 0.5987], ["S", "4e", 0.3688, 0.6313, 0.3831]], "relaxed_in": "r²SCAN+rVV10", "starting_structure": "a calculated one from the Alexandria database"}, "values": {"stable_charges": null, "transition_levels": null, "formation_energy_with_fermi_level_at_valence_band_top_eV": null, "formation_energy_with_fermi_level_in_mid_gap_eV": null}, "ground_state": {"method": "r²SCAN+rVV10", "program": "our DFT code", "energy_above_hull_meV_per_atom": 20, "magnetic_order": "none"}, "notes_on_the_results": {"notes": ["The band edges are HSE06's, by our DFT code, 1.8 eV apart. Aligned by the mean electrostatic potential, HSE06's valence-band top lies 0.31 eV below r²SCAN+rVV10's, and its conduction-band bottom 0.25 eV above r²SCAN+rVV10's, whose gap is 1.23 eV with the supercell's settings. Unless it is said below, a deep level stays put while those edges move, so its depth changes by that edge's shift.", "The defect's levels aren't settled, since at a charge of +3 and +1 a run didn't finish or didn't settle.", "The study goes on without counting those runs of the defect, so none of the numbers below is settled. As the Fermi level rises through the gap, the defect's charge goes from +1 to 0, then −1. (+1/0) lies 0.01 eV above the valence-band top and 1.78 eV below the conduction-band bottom. (0/−1) lies 1.20 eV above the valence-band top and 0.59 eV below the conduction-band bottom. A missing state could only deepen the acceptor level.", "At a charge of −1, it has 3 S at 2.65 to 2.91 Å and 3 Se at 2.83 to 3.11 Å, where As had 2 S at 2.26 to 2.29 Å and 1 Se at 2.45 Å, and lies 0.5 Å off the site. At a charge of 0, with one unpaired electron and 69% of the atoms' spin on one Yb, it has 3 S at 2.61 to 2.88 Å and 3 Se at 2.77 to 3.09 Å, where As had 2 S at 2.26 to 2.29 Å and 1 Se at 2.45 Å, and lies 0.5 Å off the site. At a charge of +1, it has 3 S at 2.66 to 2.90 Å and 3 Se at 2.80 to 3.09 Å, where As had 2 S at 2.26 to 2.29 Å and 1 Se at 2.45 Å, and lies 0.6 Å off the site.", "Formation energy, not settled: 1.61 eV with the Fermi level in mid-gap (1.61 eV at the valence-band top and 1.02 eV at the conduction-band bottom), under the conditions of growth that favour the defect most, with chemical potentials, counted from the elements at 0 K, of −5.25 eV for Yb and −0.35 eV for As, in equilibrium with elemental Se, solid As₂S₃ from the Materials Project, solid As₂Se₂S from our own calculations and solid Yb₃S₄ (structure by analogy). These energies put the crystal 12 meV per atom above its competing phases of other formulas, which is within the functional's error, so it is taken as level with them, which narrows the chemical potentials' range or fixes them.", "At a charge of −1 the defect can capture a hole from the valence-band top, which frees 1.20 eV. Its luminescence isn't settled, since its levels aren't, so these numbers are only for information. The atoms then move, by 1.5 amu^½ Å in mass-weighted distance, and give 0.10 eV to phonons, so the emission peaks at 1.10 eV. Of that relaxation, 0.05 eV is the correction for the cell's size, mostly for the ions' polarisation beyond it. The motion and its forces are only those within the cell. They relax too little within the cell for the phonons' energy to be told from noise, but by a classical estimate the band is 0.17 eV wide at half its height at 300 K. As it came, that energy is 27 meV, for a Huang–Rhys factor of 3.8, which is only for information. The two states' parabolas cross 3.0 eV up, which is the classical barrier to capture without light. Any error in HSE06's gap passes into these energies.", "At a charge of +3, +1 and −1 at least one starting structure didn't settle, or rearranged the whole cell, and is left out. It didn't settle on every site, so a lower one may have been missed. Where Yb has a partly filled d or f shell, its levels are less sure, since r²SCAN misplaces such a shell. The spin isn't settled, since with two unpaired electrons the charge of +1 lies only about 0.10 eV higher than with none. Spin–orbit coupling is left out, though it is strong in the f shell of Yb. (+1/0) lies inside r²SCAN+rVV10's own valence band, and is in the gap only if it really stays put while that edge moves to HSE06's.", "The remaining notes are on the crystal's structure and ground state.", "The crystal lies 20 meV per atom above another structure of this formula, one from our own calculations in space group P2_1/c too but with its atoms arranged differently."]}, "run_times": {"this_property": ["Our DFT code, r²SCAN single point, 2 runs (20 atoms): 12 s (20 k-points) and 32 s (84 k-points) on 4 vCPUs (Intel Xeon 6975P-C).", "Our DFT code, r²SCAN single point with band energies, 2 runs (20 atoms, 20 k-points): 24 s (bands at 19 k-points) and 32 s (bands at 63 k-points) on 4 vCPUs.", "Our DFT code, r²SCAN single point with band energies (20 atoms, 48 k-points, bands at 4 k-points): 7 s on 16 vCPUs (AMD EPYC).", "Our DFT code, HSE06 single point with band energies (20 atoms, 45 k-points, bands at 2 k-points): 4.6 min on 32 vCPUs (AMD EPYC).", "Our DFT code, r²SCAN DFPT Γ-point phonons, permittivity and Born charges with their ground state (20 atoms, 48 k-points, further k-points of its own for the field's response): 8 s on one H100 GPU.", "pydefect, finite-size charge corrections, 17 runs: 2 to 3 s each on 4 vCPUs, summing to 42 s.", "Its runs, timed or not, include those on the perfect crystal, and any on an element, but not those behind its hull of competing phases."]}}